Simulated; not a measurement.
{"formula": "GeO2", "space_group": "P4_2/mnm", "property": "a dopant's or impurity's charge states, levels and formation energy", "of": {"defect": "interstitial Na"}, "series": ["Guests between the atoms in GeO2 (P4_2/mnm)", "Na between the atoms in different crystals"], "results": {"r²SCAN": {"method": {"name": "r²SCAN supercell at one k-point, searched from several starting structures in PBEsol, corrected for its size, and set against HSE06's band edges, with the energies of the states that are stable or nearly so from a larger supercell of 234 atoms", "program": "VASP 6.6.1 for the supercells and the alignment of the band edges, and our DFT code for the host's permittivities, gap in HSE06 and competing phases, with our own scripts for the search, the relaxations and the size correction", "known_error": "As it's run here, against 10 measured levels of interstitials (all in Si or Ge), this method was 0.08 eV off on average, or 7% of the gap (18% at worst), where guessing mid-gap is 27% off. Any that it didn't find in the gap (2) count as at its edge. That passed our mark. The tests of the method as it's run here weren't blind: the calculation, and our rules for which values count, were refined after results on those cases had been seen, though nothing was fitted to them. Formation energies were checked only for 8 interstitial 3d metals in Si, and were 0.43 eV (16%) from measured ones on average, and mostly too low.", "formation_energies": "They are VASP's, all lowered by 0.08 eV, which is our DFT code's difference from it on single points at a charge of +1, each with its own elements. That is because VASP's PAW files here are lighter."}, "values": {"host_band_gap_in_HSE06_eV": 3.76, "stable_charges": [1, 0], "transition_levels": [{"charges": "+1/0", "rests_on": "a hydrogen-like model with r²SCAN's band mass", "above_valence_band_eV": 3.73, "below_conduction_band_eV": 0.02, "kind": "shallow donor"}], "formation_energy_with_fermi_level_at_valence_band_top_eV": {"+1": 1.41, "0": 5.14}, "formation_energy_with_fermi_level_in_mid_gap_eV": 3.29, "growth_for_these_energies": {"favours_the_defect": "most", "chemical_potentials_from_elements_at_0_K_eV": {"Na": -1.99}, "in_equilibrium_with": ["elemental Ge", "solid Na₄Ge₉O₂₀ from the Materials Project"]}}, "bader_charges": {"method": "Bader's partition of r²SCAN's density in our DFT code, on VASP's structures and spins, in units of e. They are usually much smaller than formal charges.", "by_the_cell's_charge": {"+1": {"guest": 0.82, "nearest_neighbours": [{"element": "O", "count": 6, "mean_charge": -1.3, "in_the_perfect_crystal": -1.3}]}}}, "second_code": {"method": "Our DFT code repeated the stable states in r²SCAN as single points on VASP's structures and spins, with its own PAW files and its own energies of the elements. It then searched each for a lower electronic state, with the spin free and the atoms held. The structures, the band edges, any change in a larger supercell and any hydrogen-like estimate are taken from the first calculation, so those aren't checked.", "formation_energy_from_the_elements_in_mid_gap": {"VASP_eV": 1.38, "dft_eV": 1.29, "difference_as_percent": -6.0}, "search_by_charge": {"+1": "It found no state more than 0.05 eV lower."}}}, "HSE06": {"method": {"name": "HSE06 supercell at one k-point, with the atoms relaxed from where r²SCAN left them after a search in PBEsol, and corrected for its size, with r²SCAN's changes of energy in a larger supercell of 234 atoms", "program": "Our DFT code, after the semilocal runs in VASP 6.6.1, with our own scripts for the search, the relaxations and the size correction", "known_error": "As it's run here, against 9 measured levels of interstitials (all in Si or Ge), this method was 0.13 eV off on average, or 12% of the gap (28% at worst), where guessing mid-gap is 26% off. Any that it didn't find in the gap (2) count as at its edge. That missed our pass mark, since it lacked over a fifth of the levels. It gave no value for 1 more. The tests of the method as it's run here weren't blind: the calculation, and our rules for which values count, were refined after results on those cases had been seen, though nothing was fitted to them."}, "values": {"host_band_gap_eV": 3.78, "stable_charges": [1, 0], "transition_levels": [{"charges": "+1/0", "rests_on": "a hydrogen-like model with r²SCAN's band mass", "above_valence_band_eV": 3.75, "below_conduction_band_eV": 0.02, "kind": "shallow donor"}]}}, "DD-RSH-CAM": {"method": {"name": "DD-RSH-CAM supercell at one k-point, with the atoms relaxed from where r²SCAN left them after a search in PBEsol, and corrected for its size, with r²SCAN's changes of energy in a larger supercell of 234 atoms", "program": "Our DFT code, after the semilocal runs in VASP 6.6.1, with our own scripts for the search, the relaxations and the size correction", "known_error": "As it's run here, against 9 measured levels of interstitials (all in Si or Ge), this method was 0.23 eV off on average, or 20% of the gap (54% at worst), and mostly too high, where guessing mid-gap is 26% off. Any that it didn't find in the gap (2) count as at its edge. That missed our pass mark, since it lacked over a fifth of the levels. It gave no value for 1 more. The tests of the method as it's run here weren't blind: the calculation, and our rules for which values count, were refined after results on those cases had been seen, though nothing was fitted to them."}, "values": {"host_band_gap_eV": 5.19, "stable_charges": [1, 0], "transition_levels": [{"charges": "+1/0", "rests_on": "a hydrogen-like model with r²SCAN's band mass", "above_valence_band_eV": 5.17, "below_conduction_band_eV": 0.02, "kind": "shallow donor"}]}}}, "agreement": "The functionals r²SCAN, HSE06 and DD-RSH-CAM agree that this defect can turn positive (a donor level), and that it is stable at a charge of +1 and 0. A level counts here however deep it is, and needn't dope the crystal. The one level that can be compared is (+1/0): r²SCAN, HSE06 and DD-RSH-CAM make it shallow by the same hydrogen-like model, and differ by 1% of the gap. These results aren't independent: the hybrids start from r²SCAN's structures and spins, or from each other's, and try no other charge, and r²SCAN takes HSE06's band edges.", "formation_energy_from_the_elements_in_mid_gap": {"about": "The guest comes from its element at 0 K, and any atom that it replaces returns to its own, so no compound limits their chemical potentials. The Fermi level is in the middle of HSE06's gap, and each method has its own lowest charge there. The elements have r²SCAN's structures and magnetic orders in each method, but for weak moments and moves worth under 0.05 eV, and any change that r²SCAN found in a larger supercell is added in each. Unless it's noted otherwise, the r²SCAN and rev-vdW-DF2 values are VASP's, shifted by our DFT code's difference from it on single points in r²SCAN. The HSE06 value comes from the same code and supercells as its levels, with no dispersion forces. The rev-vdW-DF2 value comes from single points in VASP on r²SCAN's structures and spins, at each charge within 0.5 eV of the lowest in r²SCAN. HSE06's and rev-vdW-DF2's formation energies haven't been checked against measurements.", "r²SCAN": {"program": "VASP, shifted towards our DFT code", "charge": 1, "energy_eV": 1.29}, "HSE06": {"program": "our DFT code", "charge": 1, "energy_eV": 1.5, "by_charge_with_fermi_level_at_valence_band_top_eV": {"+1": -0.39}}, "rev-vdW-DF2": {"program": "VASP, shifted towards our DFT code", "charge": 1, "energy_eV": 1.43}, "agreement": {"on_the_sign": "they agree", "spread_eV": 0.21, "spread_as_percent_of_the_mean_size": 15}}, "explaining_quantities": {"about": "These are for the first supercell, and the charges that came out stable, except those whose energy is only an estimate. Each functional relaxes from the last one's structure, and stops once it's predicted to gain under 8 meV more (16 in r²SCAN, after its first step), so distances may be a few hundredths of an Å off its own minimum, or still the last one's. One k-point can split bonds that should be equal, by as much as 6% for a soft centre in a narrow gap, and so a splitting of that size doesn't show a real distortion. A guest's move off its site may be false too. Orbitals are Kohn–Sham ones at the supercell's one k-point, which misses the band edges, and count from that functional's own valence-band top with no correction for the cell's charge, so they aren't transition levels. The nearest atoms needn't all be bonded.", "host_band_edges_on_r²SCAN's_structure_with_the_mean_potentials_aligned": {"r²SCAN": {"valence_band_top_eV": 0.0, "conduction_band_bottom_eV": 2.48}, "HSE06": {"valence_band_top_eV": -0.94, "conduction_band_bottom_eV": 2.82}}, "host_static_permittivity_in_r²SCAN_principal_values": [10.5, 14.3, 14.3], "r²SCAN": {"moments_and_shares": "within VASP's atomic spheres", "by_charge": {"+1": {"nearest_atoms_Å": {"O": [1.93, 1.93, 2.1, 2.1, 2.11, 2.11]}, "largest_move_of_a_host_atom_Å": 0.34, "the_cell's_moment_μB": 0, "highest_filled_orbital": {"eV": -0.25, "percent_on_the_guest": 0}, "lowest_empty_orbital": {"eV": 3.43, "percent_on_the_guest": 0}}}}, "HSE06": {"moments_and_shares": "Hirshfeld's and Voronoi's, in our DFT code", "by_charge": {"+1": {"nearest_atoms_Å": {"O": [1.92, 1.92, 2.12, 2.12, 2.12, 2.12]}, "largest_move_of_a_host_atom_Å": 0.32, "the_cell's_moment_μB": 0, "highest_filled_orbital": {"eV": -0.25, "percent_on_the_guest": 0}, "lowest_empty_orbital": {"eV": 4.8, "percent_on_the_guest": 0}}}}, "DD-RSH-CAM": {"moments_and_shares": "Hirshfeld's and Voronoi's, in our DFT code", "by_charge": {"+1": {"nearest_atoms_Å": {"O": [1.91, 1.91, 2.12, 2.12, 2.12, 2.12]}, "largest_move_of_a_host_atom_Å": 0.31, "the_cell's_moment_μB": 0, "highest_filled_orbital": {"eV": -0.25, "percent_on_the_guest": 0}, "lowest_empty_orbital": {"eV": 6.34, "percent_on_the_guest": 0}}}}}, "structure": {"host": {"relaxed_in": "r²SCAN", "relaxed_by": "our DFT code", "cell": {"a": 4.412, "c": 2.87}, "sites": [["Ge", "2a", 0, 0, 0], ["O", "4f", 0.3061, 0.3061, 0]], "starting_structure": "a measured one from the Crystallography Open Database"}, "defect_in_r²SCAN": {"supercell_vectors_Å": [[0.0, 8.823, -5.74], [8.823, 0.0, -5.74], [-8.823, 0.0, -5.74]], "the_16_nearest_atoms_from_the_guest_by_charge_Å": {"+1": [["O", -1.08, 1.59, 0.0], ["O", 1.08, -1.6, -0.01], ["O", -1.35, -0.83, 1.38], ["O", 1.35, 0.83, 1.38], ["O", -1.35, -0.83, -1.39], ["O", 1.35, 0.83, -1.39], ["Ge", 2.42, -0.01, -0.01], ["Ge", -2.42, 0.02, -0.01], ["Ge", 0.03, -2.29, 1.44], ["Ge", -0.03, 2.3, 1.44], ["Ge", 0.03, -2.29, -1.45], ["Ge", -0.03, 2.29, -1.45], ["O", 0.87, 3.06, -0.01], ["O", -0.87, -3.07, -0.01], ["O", -0.87, 1.36, 2.84], ["O", 0.87, -1.36, 2.84]]}}}, "notes": {"on all the methods": ["Charges from +1 to −1 were calculated, in a supercell of 96 atoms whose images lie 10.5 Å apart. There, at one mean-value k-point, away from Γ, VASP relaxed 20 defect structures with PBEsol, and then, with r²SCAN, the best at each charge that the defect held. A relaxation stops, often at its first step in the second functional, once it is predicted to gain under 4 meV more in the first or 8 meV in the second (16 after its first step), and that gain is counted. One that runs out of steps may have up to 50 meV left. The size correction (after Kumagai and Oba) uses a static permittivity of 10.5 to 14.3 by axis. Of the structures in PBEsol, 12 began from random places, at a charge of +1. Where PBEsol left other forms near the best there, the lowest few were relaxed in r²SCAN too. That stage found no clearly lower state that is counted.", "Only its likeliest places and some random ones were calculated, so a lower one may have been missed.", "A guest that takes a host atom's site, and leaves that atom between the others, can count as this defect too, but the search often misses such forms. The values aren't compared with those of the two as separate defects, which may cost less.", "Only the nearest neighbours are listed, so longer bonds may be left out.", "Every value leaves out spin–orbit coupling, which in r²SCAN hardly changes the host's gap.", "The host was relaxed with its symmetry kept. On a coarser k-mesh that both codes took, VASP's gap with the supercell's PAW files differs from our DFT code's in HSE06 by −0.042 eV (−1.1%), and in DD-RSH-CAM by −0.134 eV (−2.6%). The conduction-band bottom is set by our DFT code's gap, so depths below it from VASP's cells would change by as much against VASP's own.", "DD-RSH-CAM's share of exact exchange comes from the electronic permittivity in r²SCAN, and wasn't made self-consistent. Fitted to the screening in the random-phase approximation on r²SCAN's bands, its inverse range is 1.53 Å⁻¹.", "The search can still miss a lower structure. In 91 settled defects of a random sample, twelve further random starting structures at each charge that they held lowered the least energy at some Fermi level by over 0.1 eV in 11, in r²SCAN's first supercell. The median of those falls was 0.4 eV (17% of the gap), and the largest 1.9 eV. Counting unstable charges too, 27 of 424 states fell by over 0.1 eV. This record's values include no such further random structures.", "To scale any error here, 0.1 eV is 2.7% of this crystal's gap in HSE06. The tests and other runs of ours that the methods' notes cite mostly used earlier builds of the programs."], "on r²SCAN": ["Aligned by the mean electrostatic potential, HSE06's valence-band top lies 0.94 eV below r²SCAN's, and its conduction-band bottom 0.34 eV above r²SCAN's, whose gap is 2.48 eV with the supercell's settings. Unless it is said below, a deep level stays put while those edges move, so its depth changes by that edge's shift.", "With r²SCAN, VASP also relaxed the states that are stable or nearly so in a larger supercell, of 234 atoms whose images lie 13.5 Å apart, and corrected them likewise. That changed their energies by −0.05 eV at +1. The results include those changes, while the structures are the first cell's. Any other charge takes the change of the nearest one that was repeated. Counting from the valence-band top, the first cell alone gave (+1/0) shallow, about 0.022 eV from the conduction-band bottom by a hydrogen-like model.", "The level (+1/0) is shallow: no deeper state of its electron was found by a search that began in PBEsol, and a hydrogen-like model with a calculated band mass of 0.27 free-electron masses binds it by roughly 0.022 eV.", "At a charge of +1, it has 6 O at 1.93 to 2.11 Å.", "From its element at 0 K, whatever else that would form, it costs 1.99 eV less.", "O₂ is taken as no richer than at 1000 K and 1 bar, and all else is at 0 K.", "HSE06 often makes so wide a gap too narrow, by a few tenths of an eV or, in the widest, by over 2 eV, so levels may lie further from one edge or both than is given, and one just inside the true gap may be missed. The edges' error also passes into the formation energies of charged states, and of those with a shallow or localised carrier.", "The chemical potentials rest on energies at 0 K in r²SCAN, by our DFT code, of the elements, the host and any competing phases, each relaxed within its symmetry and searched for lower magnetic states in small cells. Those phases were picked from lists of known and predicted crystals by earlier calculations and learned potentials' estimates, so one may have been missed. Unmeasured cells that seem to be only the host with a little of the guest weren't counted."], "on HSE06": ["Our DFT code then relaxed the perfect cell and two of the defect's structures in HSE06, on the same lattice. The perfect cell's atoms moved by up to 0.01 Å, which gained 0.04 eV, and the defect's structures were given the same moves beforehand. The valence-band top and the gap of 3.78 eV are HSE06's by our DFT code for the crystal's own cell, whose atoms were relaxed likewise, but on a k-mesh and with its symmetry kept. That widened the gap by 0.02 eV.", "At each structure's end our DFT code searched for a lower electronic state, with the net spin free. The atoms were held in that search, so it can miss a state that is lower only once they have moved. For the states that count it found none more than 0.03 eV lower.", "With r²SCAN, VASP also relaxed the states that are stable or nearly so in a larger supercell, of 234 atoms whose images lie 13.5 Å apart, and corrected them likewise. That changed their energies by −0.05 eV at +1. HSE06 wasn't run in that cell, and its energies at those charges are given the same changes. Any other charge takes the change of the nearest one that was repeated.", "As the Fermi level rises through the gap, the defect's charge goes from +1 to 0. (+1/0) is shallow: no deeper state of its electron was found, and a hydrogen-like model with a calculated band mass of 0.27 free-electron masses binds it by roughly 0.022 eV. No negative state was found to be stable in the gap.", "Counting from the valence-band top, the study from r²SCAN's energies, in HSE06's gap of 3.76 eV on r²SCAN's structure, has (+1/0) shallow, about 0.022 eV from the conduction-band bottom by a hydrogen-like model.", "At a charge of +1, it has 6 O at 1.92 to 2.12 Å.", "In HSE06 some of the charge is in a band at a charge of 0, so that state is left out.", "The defect's own relaxation in HSE06 gained 0.06 eV at +1.", "These further numbers aren't settled. A state at a charge of 0 isn't counted, since some of the charge is in a band. If it is counted, then by HSE06's own states, at +1 and 0, (+1/0) lies 0.77 eV inside the conduction band. The energy of so spread an electron depends on the cell. At its one k-point, the perfect crystal's lowest empty level lies 1.06 eV above the conduction-band bottom, and the electron gains up to 0.15 eV by exchange with itself.", "A shallow level's depth isn't the hybrid's own, since the model takes the mass and permittivity that the study in r²SCAN used. HSE06 often makes so wide a gap too narrow, by a few tenths of an eV or, in the widest, by over 2 eV, so levels may lie further from one edge or both than is given, and one just inside the true gap may be missed."], "on DD-RSH-CAM": ["Our DFT code then relaxed the perfect cell and two of the defect's structures in DD-RSH-CAM, on the same lattice. The perfect cell's atoms moved by up to 0.01 Å, which gained 0.12 eV, and the defect's structures were given the same moves beforehand. The valence-band top and the gap of 5.19 eV are DD-RSH-CAM's by our DFT code for the crystal's own cell, whose atoms were relaxed likewise, but on a k-mesh and with its symmetry kept. That widened the gap by 0.04 eV. DD-RSH-CAM's share of exact exchange falls from 100% at short range to 25% at long range, which is the inverse of the crystal's electronic permittivity, and is half way between at 0.3 Å.", "At each structure's end our DFT code searched for a lower electronic state, with the net spin free. The atoms were held in that search, so it can miss a state that is lower only once they have moved. For the states that count it found none more than 0.03 eV lower.", "With r²SCAN, VASP also relaxed the states that are stable or nearly so in a larger supercell, of 234 atoms whose images lie 13.5 Å apart, and corrected them likewise. That changed their energies by −0.05 eV at +1. DD-RSH-CAM wasn't run in that cell, and its energies at those charges are given the same changes. Any other charge takes the change of the nearest one that was repeated.", "As the Fermi level rises through the gap, the defect's charge goes from +1 to 0. (+1/0) is shallow: no deeper state of its electron was found, and a hydrogen-like model with a calculated band mass of 0.27 free-electron masses binds it by roughly 0.022 eV. No negative state was found to be stable in the gap.", "Counting from the valence-band top, the study from r²SCAN's energies, in HSE06's gap of 3.8 eV, has (+1/0) shallow, about 0.022 eV from the conduction-band bottom by a hydrogen-like model.", "At a charge of +1, it has 6 O at 1.91 to 2.12 Å.", "In DD-RSH-CAM some of the charge is in a band at a charge of 0, so that state is left out.", "The defect's own relaxation in DD-RSH-CAM gained 0.13 eV at +1.", "These further numbers aren't settled. A state at a charge of 0 isn't counted, since some of the charge is in a band. If it is counted, then by DD-RSH-CAM's own states, at +1 and 0, (+1/0) lies 0.56 eV inside the conduction band. The energy of so spread an electron depends on the cell. At its one k-point, the perfect crystal's lowest empty level lies 1.17 eV above the conduction-band bottom, and the electron gains up to 0.46 eV by exchange with itself.", "A shallow level's depth isn't the hybrid's own, since the model takes the mass and permittivity that the study in r²SCAN used. In our tests on oxides of Zn, Cd or main-group metals, DD-RSH-CAM's gap was usually wider than the measured one, in nine of them by 0.7 eV on average. So this gap may be too wide, and levels may lie nearer one edge or both than is given."]}, "run_times": ["HSE06 single point, with a search for lower states, in our DFT code (96 atoms): 423 s on 8 vCPUs (AMD EPYC).", "HSE06 relaxation, with a search for lower states, in our DFT code, 3 runs (96 to 97 atoms): 563 to 4,922 s each on 8 vCPUs (AMD EPYC, Intel Xeon).", "HSE06 band edges of the host in our DFT code (6 atoms): 5 s on 16 vCPUs (AMD EPYC).", "HSE06 relaxation of the host's own cell in our DFT code (6 atoms): 18 s on 8 vCPUs (AMD EPYC).", "HSE06 band edges of the host in our DFT code (6 atoms): 11 s on 8 vCPUs (AMD EPYC).", "DD-RSH-CAM single point, with a search for lower states, in our DFT code (96 atoms): 715 s on 8 vCPUs (AMD EPYC).", "DD-RSH-CAM relaxation, with a search for lower states, in our DFT code, 3 runs (96 to 97 atoms): 428 to 3,720 s each on 8 vCPUs (AMD EPYC, Intel Xeon).", "DD-RSH-CAM band edges of the host in our DFT code (6 atoms): 8 s on 16 vCPUs (AMD EPYC).", "DD-RSH-CAM relaxation of the host's own cell in our DFT code (6 atoms): 23 s on 8 vCPUs (AMD EPYC).", "DD-RSH-CAM band edges of the host in our DFT code (6 atoms): 26 s on 8 vCPUs (AMD EPYC).", "HSE06 single point of a reference in our DFT code (1 atoms): 18 s on 8 vCPUs (AMD EPYC).", "r²SCAN single point, with a search for lower states, in our DFT code, 2 runs (96 to 97 atoms): 153 to 232 s each on 8 vCPUs (Intel Xeon).", "r²SCAN single point of a reference in our DFT code (1 atoms): 4 s on 8 vCPUs (AMD EPYC)."]}